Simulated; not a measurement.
{"formula": "ZrV2Pd9", "space_group": "R-3m", "property": "electric field gradients and quadrupole couplings", "method": {"name": "r²SCAN", "program": "our DFT code", "known_error": "In our tests on 74 crystals, none a known magnet or with a U, 83 quadrupole couplings lay typically 10% from the measured ones, but small ones can be far off, and in four salts with nearly degenerate d orbitals Fe's Mössbauer splittings were mostly 1.6 to 3 times too large."}, "notes": ["The gradients are for atoms at rest. Vzz is the tensor's principal value of largest size. A coupling is the size of eQVzz/h, for the isotope's tabulated quadrupole moment Q (Stone, IAEA, INDC(NDS)-0833, 2021). A site's number counts its element's sites in the structure's order.", "The gradients are those of the magnetic state, whose order, uneven filling of the orbitals or slight distortion can give a site a gradient or an asymmetry that the structure's symmetry forbids. Where it makes a site's atoms differ, the largest is given. An NQR line leaves out the hyperfine field of that order, which would split it.", "The remaining notes are on the crystal's structure and ground state.", "r²SCAN can give a metal moments that are too large, or that the real one lacks, and can choose the wrong order."], "caution": "Some of these results are doubtful; see the notes after them.", "structure": {"cell": {"a": 5.553, "c": 20.357}, "sites": [["Zr", "3a", 0, 0, 0], ["V", "6c", 0, 0, 0.2198], ["Pd", "9e", 0.5, 0, 0], ["Pd", "18h", 0.1667, 0.8333, 0.1119]], "relaxed_in": "r²SCAN", "starting_structure": "a calculated one, made by putting other elements into a structure from the Materials Project or the Crystallography Open Database and relaxing it with the learned potential PET-OMat"}, "values": {"sites": {"Zr": {"Vzz_1e21_V_per_m2": -2.79, "asymmetry": 0.0, "isotope": "91Zr", "quadrupole_coupling_size_MHz": 11.9, "highest_NQR_line_MHz": 3.57}, "V": {"Vzz_1e21_V_per_m2": 0.13, "asymmetry": 0.0, "Vzz_axis": "along c", "isotope": "51V", "quadrupole_coupling_size_MHz": 0.16, "highest_NQR_line_MHz": 0.034}, "Pd1": {"Vzz_1e21_V_per_m2": 9.49, "asymmetry": 0.98, "isotope": "105Pd", "quadrupole_coupling_size_MHz": 152, "highest_NQR_line_MHz": 40.2}, "Pd2": {"Vzz_1e21_V_per_m2": -2.77, "asymmetry": 0.98, "isotope": "105Pd", "quadrupole_coupling_size_MHz": 44.3, "highest_NQR_line_MHz": 11.7}}}, "ground_state": {"method": "r²SCAN", "program": "our DFT code", "energy_above_hull_meV_per_atom": 5, "magnetic_order": "antiferromagnetic"}, "notes_on_the_results": {"notes": ["By Löwdin's projections, V's d orbitals hold 3.69 electrons, and dxy + dx²−y² − (dxz + dyz)/2 − dz² is +0.03, with z along the axis of Vzz. These counts move charge from anions to cations, so they compare only between sites with like neighbours, and to about 0.03 electron. A positive imbalance makes Vzz more positive, but uneven p orbitals, which aren't counted, often outweigh it.", "The gradient at Pd1 and Pd2 is what is left of large parts that cancel. In our repeats of gradients over 0.3 × 10²¹ V/m² that passed our other checks, our DFT code's and VASP's sizes differed by over a quarter at 3 of 36 sites of Pd and 12 of 55 of Pt.", "At Zr, Pd1 and Pd2, a coarser mesh of k-points may change the gradient by up to a quarter, or by 0.04 × 10²¹ V/m² where it is small.", "Where the asymmetry is near 1, Vzz's sign and axis say little."]}, "run_times": {"this_property": ["Our DFT code, r²SCAN single point with electric field gradients, 2 runs (24 atoms, spin-polarised): 97 s (338 k-points) and 2.8 min (675 k-points) on 16 vCPUs (AMD EPYC).", "Our DFT code, r²SCAN single point (24 atoms, 392 k-points, spin-polarised): 1.7 min on 16 vCPUs (AMD EPYC).", "Together these used 97 vCPU-minutes."]}}